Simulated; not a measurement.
{"formula": "V4Cr5Al", "space_group": "P4/mmm", "property": "magnetic ground state among collinear orders", "method": {"name": "r²SCAN", "program": "dft", "known_error": "On metals of V to Ni other than oxides and halides in our tests, it told rightly whether a magnet has a net moment or is an antiferromagnet in 82 of 96, made strong magnets' net moments 14% too large on average, and gave moments to 13 of 22 that have no magnetic order. Its competing phases and elements may have used any of our builds. Put on one zero, their energies agreed within 0.13 meV per atom in nine of ten, but about one magnetic run in fifty ended in another state."}, "notes": ["The moments are spins alone, and a site's is that within a sphere whose radius is about 0.4 of its atom's shortest bond.", "A label such as V1 counts that element's sites, in the structure's order.", "Moments that are too large can reverse the polarisation's sign, as they do in iron.", "r²SCAN puts the magnetic metals Cr, Fe and Co too low in energy beside many of their compounds, so one that has been made can seem unstable, most of all where that element is among its competing phases.", "In our tests r²SCAN made most magnetic metals' net moments too large, a few by over half. A weak moment can be several times too large, and even a large one may not be real."], "caution": "Some of these results are doubtful; see the notes after them.", "structure": {"cell": {"a": 2.974, "c": 14.853}, "sites": [["V", "2g", 0, 0, 0.0981], ["V", "2g", 0, 0, 0.2968], ["Cr", "1c", 0.5, 0.5, 0], ["Cr", "2h", 0.5, 0.5, 0.1978], ["Cr", "2h", 0.5, 0.5, 0.3928], ["Al", "1b", 0, 0, 0.5]], "relaxed_in": "r²SCAN", "starting_structure": "a calculated one from the Alexandria database"}, "values": {"magnetic_order": "ferrimagnetic", "kind_of_order_is_decided_in_this_method": true, "net_moment_μB_per_formula_unit": 5.85, "magnetisation_T": 0.52, "site_moments_μB": {"V1": -1.02, "V2": -1.2, "Cr1": 1.74, "Cr2": 1.86, "Cr3": 2.37, "Al": -0.06}, "spin_polarisation_at_fermi_level_percent": -67, "list_of_orders": [{"order": "the ground state's order (spins opposed in all of the Cr3–V2 pairs at 2.54 Å, all of the Cr2–V2 pairs at 2.57 Å, none of the Cr1–Cr2 pairs at 2.94 Å, none of the Cr1–Cr1 pairs at 2.97 Å and none of the Cr3–Cr3 pairs at 3.18 Å)", "energy_meV_per_magnetic_atom": 0}, {"order": "spins opposed in all of the Cr3–V2 pairs at 2.54 Å, all of the Cr2–V2 pairs at 2.57 Å, none of the Cr1–Cr2 pairs at 2.94 Å, none of the Cr1–Cr1 pairs at 2.97 Å and all of the Cr3–Cr3 pairs at 3.18 Å", "energy_meV_per_magnetic_atom": 6.7}, {"order": "spins opposed in all of the Cr3–V2 pairs at 2.54 Å, all of the Cr2–V2 pairs at 2.57 Å, half of the Cr1–Cr2 pairs at 2.94 Å, none of the Cr1–Cr1 pairs at 2.97 Å and all of the Cr3–Cr3 pairs at 3.18 Å (1.2 μB on only 3/4 of the V)", "energy_meV_per_magnetic_atom": 15.6}]}, "ground_state": {"method": "r²SCAN", "program": "dft", "energy_above_hull_meV_per_atom": 89}, "notes_on_the_results": {"notes": ["By their coarse meshes of k-points, the list's energies can be several meV off.", "The polarisation is averaged over about 0.1 eV, and is negative since it favours the minority spin.", "Spins are opposed in all of the Cr3–V2 pairs at 2.54 Å and in all of the Cr1–V1 pairs at 2.56 Å.", "This is the lowest state found from 83 collinear starts. The list's distances and energies, per V or Cr atom, are from rougher runs with fewer k-points, on the structure relaxed from parallel spins. Some spins of a parallel start turned over by themselves, so there is no relaxed parallel state to compare with. The list leaves out further states, from +29 up."]}}